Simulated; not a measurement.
{"formula": "Pu2Ti2O5Se2", "space_group": "I4/mmm", "property": "plasma frequency and Fermi velocity", "method": {"name": "r²SCAN", "program": "The DFT code and BoltzTraP2 26.3.1", "known_error": "In our tests on 28 metals, its plasma frequencies missed the measured ones by 13% in the median and were mostly too high, most of all in the magnets Fe and FeSn, at 1.7 and 2.6 times the measured."}, "notes": ["BoltzTraP2 interpolated the bands from 15741 irreducible k-points. The sums over the Fermi surface are at 300 K, without spin–orbit coupling. The plasma frequency is Drude's, unscreened. All electrons are taken to have one mean free path λ, which isn't calculated. Correlations that make electrons heavier are left out.", "In reality an actinide's 5f bands are much changed by spin–orbit coupling and by correlation, which are left out, so these figures are only a rough guide wherever those bands reach the Fermi level.", "These are the figures of the magnetic order that is given, and can change much with that order.", "The remaining notes are on the crystal's structure and ground state.", "A partly filled 5f shell has several states in r²SCAN, and a calculation can end in one that is up to 0.1 eV per atom above the lowest, with another gap and another ranking of the magnetic orders.", "r²SCAN puts the filled 5f levels of plutonium too high and the empty ones too low, which can close a gap, and then makes its magnetic order unreliable.", "Without a U, r²SCAN can turn an insulating oxide or halide with moments into a metal.", "r²SCAN can give a metal moments that are too large, or that the real one lacks, and can choose the wrong order."], "caution": "Some of these results are doubtful; see the notes after them.", "structure": {"cell": {"a": 3.884, "c": 23.459}, "sites": [["Pu", "4e", 0, 0, 0.3419], ["Ti", "4e", 0, 0, 0.0766], ["O", "2a", 0, 0, 0], ["O", "8g", 0, 0.5, 0.0946], ["Se", "4e", 0, 0, 0.2045]], "relaxed_in": "r²SCAN", "starting_structure": "a calculated one from the Open Quantum Materials Database"}, "values": {"plasma_frequency_eV": 0.54, "rms_fermi_velocity_1e5_m_per_s": 1.85, "resistivity_times_mean_free_path_1e-16_ohm_m2": 349, "lowest_plasma_frequency_eV": 0.04, "highest_plasma_frequency_eV": 0.66, "resistivity_times_mean_free_path_along_best_axis_1e-16_ohm_m2": 234, "resistivity_times_mean_free_path_along_worst_axis_1e-16_ohm_m2": null, "spin_polarisation_of_current_percent": 100}, "ground_state": {"method": "r²SCAN", "program": "dft", "energy_above_hull_meV_per_atom": 0, "magnetic_order": "ferromagnetic", "kind_of_order_is_decided_in_this_method": false}, "notes_on_the_results": {"notes": ["The plasma frequency is 0.66 eV in the ab plane and 0.04 along c, with a root mean square of 0.54.", "The resistivity times λ is 234 × 10⁻¹⁶ Ω m² in the ab plane and 28000 along c, with a harmonic mean of 349. A product of over 999 isn't given as a value, since it is only rough, and the k-mesh's noise can make it far too low.", "The mean plasma frequency is 0.54 eV for the majority spin and 0.03 eV for the minority spin, which add in squares. In these sums the two spins have 0.05 and 0.00 states per eV and atom. With one relaxation time, the current's spin polarisation is 100%, in favour of the majority spin.", "A plasma frequency under 0.2 eV may be mostly the k-mesh's noise.", "In this method it has few carriers, whose number rests on a slight overlap of the bands, so these figures are only rough.", "The remaining notes are on the crystal's structure and ground state.", "The ground state's moments on plutonium are the spins alone, without the orbital moments that spin–orbit coupling brings. The real moments on plutonium, and their order, may be quite different, or they may vanish.", "The magnetic order is undecided, since the lowest states are too close to rank with confidence.", "Spin–orbit coupling takes the ground state's density of states at the Fermi level from 0.07 to 0.68 per eV per atom. So large a change may come from a sharp peak, and is then unreliable."]}, "run_times": {"this_property": ["r²SCAN single point with band energies, 45 runs (11 atoms, 784 k-points, spin-polarised): from 22 s (bands at 51 k-points) to 2.7 min (bands at 624 k-points) on 16 vCPUs, summing to 53 min.", "BoltzTraP2, band interpolation and Boltzmann transport, 5 runs (11 atoms, 12 bands): from 3 s (119 irreducible k-points) to 26 s (1,872 irreducible k-points) on 4 vCPUs (Intel Xeon), summing to 43 s.", "BoltzTraP2, band interpolation and Boltzmann transport, 2 runs (11 atoms, 12 bands): 2.5 min (5,225 irreducible k-points) and 23 min (15,741 irreducible k-points) on 32 vCPUs.", "Together these used 27 vCPU-hours."]}}